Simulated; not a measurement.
{"formula": "C5H12CdCl3N", "space_group": "Cc", "property": "infrared spectrum", "method": {"name": "r²SCAN+rVV10, from the harmonic vibrations at Γ and the Born charges, with the response to a field in r²SCAN", "program": "dft", "known_error": "In our tests of r²SCAN on 200 measured infrared and Raman lines of 41 crystals, half of the frequencies were within 1.6% and nine in ten within 7%, soft ones worst, but no intensity was compared with a measurement."}, "notes": ["By symmetry, the optical modes are 64A′ + 65A″, seen in both Raman and infrared spectra.", "Only a few kinds of bond are examined in naming a mode's motion, so it may also stretch others.", "The lines are at their harmonic, transverse frequencies. Stability away from Γ wasn't calculated. Intensities are areas, averaged over directions and for a mole of the formula as it's written. A relative one has the largest as 100. Brackets give the direction of the field that is absorbed. Only the main shares of the kinetic energy are given.", "Harmonic stretches of bonds to H lie several per cent above the real ones.", "The remaining notes are on the crystal's structure and ground state.", "The gap in r²SCAN+rVV10 is typically 20 to 30% too narrow, by our tests."], "caution": "Some of these results are doubtful; see the notes after them.", "structure": {"cell": {"a": 7.342, "b": 18.933, "c": 6.63, "beta": 94.51}, "sites": [["N", "4a", 0, 0.0873, 0.0084], ["H", "4a", 0.0281, 0.2566, 0.4326], ["H", "4a", 0.0224, 0.0749, 0.8616], ["H", "4a", 0.1267, 0.0885, 0.0869], ["H", "4a", 0.1496, 0.1931, 0.8883], ["H", "4a", 0.172, 0.1933, 0.3306], ["H", "4a", 0.1912, 0.2957, 0.0993], ["H", "4a", 0.2576, 0.2939, 0.746], ["H", "4a", 0.273, 0.3501, 0.4343], ["H", "4a", 0.3742, 0.3696, 0.8378], ["H", "4a", 0.4239, 0.453, 0.5634], ["H", "4a", 0.4531, 0.2599, 0.2988], ["H", "4a", 0.4552, 0.1899, 0.5999], ["Cd", "4a", 0.4639, -0.0003, 0.3587], ["C", "4a", 0.0218, 0.2159, 0.9333], ["C", "4a", 0.0478, 0.2248, 0.2987], ["C", "4a", 0.0603, 0.269, 0.1072], ["C", "4a", 0.3848, 0.3234, 0.7407], ["C", "4a", 0.4045, 0.3428, 0.5196], ["Cl", "4a", 0.2197, 0.4564, 0.1298], ["Cl", "4a", 0.2238, 0.0587, 0.5888], ["Cl", "4a", 0.4414, 0.1079, 0.1099]], "relaxed_in": "r²SCAN+rVV10", "starting_structure": "a measured one from the Crystallography Open Database"}, "values": {"infrared_active_lines": 129, "strongest_line_cm-1": 3308, "its_intensity_km_per_mol": 955, "total_intensity_km_per_mol": 3487, "highest_polar_longitudinal_frequency_cm-1": 3355, "lines": [{"frequency_cm-1": 46, "symmetry": "A′ (⊥ b)", "relative_intensity": 0, "raman_active": true, "kinetic_energy": "C 54%, Cd 23%"}, {"frequency_cm-1": 54, "symmetry": "A′ (⊥ b)", "relative_intensity": 0, "raman_active": true, "kinetic_energy": "Cd 76%"}, {"frequency_cm-1": 65, "symmetry": "A″ (∥ b)", "relative_intensity": 0, "raman_active": true, "kinetic_energy": "Cd 83%"}, {"frequency_cm-1": 65, "symmetry": "A′ (⊥ b)", "relative_intensity": 0, "raman_active": true, "kinetic_energy": "C 60%, H 17%"}, {"frequency_cm-1": 70, "symmetry": "A″ (∥ b)", "relative_intensity": 0, "raman_active": true, "kinetic_energy": "C 68%, H 24%"}, {"frequency_cm-1": 79, "symmetry": "A″ (∥ b)", "relative_intensity": 0, "raman_active": true, "kinetic_energy": "C 36%, Cd 32%"}, {"frequency_cm-1": 80, "symmetry": "A″ (∥ b)", "relative_intensity": 0, "raman_active": true, "kinetic_energy": "C 67%, H 19%"}, {"frequency_cm-1": 84, "symmetry": "A″ (∥ b)", "relative_intensity": 0, "raman_active": true, "kinetic_energy": "Cl 86%"}, {"frequency_cm-1": 90, "symmetry": "A′ (⊥ b)", "relative_intensity": 0, "raman_active": true, "kinetic_energy": "C 56%, H 27%"}, {"frequency_cm-1": 93, "symmetry": "A′ (⊥ b)", "relative_intensity": 0, "raman_active": true, "kinetic_energy": "C 42%, N 19%, H 16%"}, {"frequency_cm-1": 94, "symmetry": "A′ (⊥ b)", "relative_intensity": 0, "raman_active": true, "kinetic_energy": "Cl 42%, C 28%, N 15%"}, {"frequency_cm-1": 99, "symmetry": "A″ (∥ b)", "relative_intensity": 0, "raman_active": true, "kinetic_energy": "Cl 56%, C 19%"}, {"frequency_cm-1": 102, "symmetry": "A″ (∥ b)", "relative_intensity": 0, "raman_active": true, "kinetic_energy": "C 42%, Cl 29%, H 21%"}, {"frequency_cm-1": 103, "symmetry": "A″ (∥ b)", "relative_intensity": 0, "raman_active": true, "kinetic_energy": "Cl 41%, C 35%"}, {"frequency_cm-1": 104, "symmetry": "A′ (⊥ b)", "relative_intensity": 1, "raman_active": true, "kinetic_energy": "Cl 74%"}, {"frequency_cm-1": 111, "symmetry": "A′ (⊥ b)", "relative_intensity": 0, "raman_active": true, "kinetic_energy": "Cl 78%"}, {"frequency_cm-1": 112, "symmetry": "A″ (∥ b)", "relative_intensity": 0, "raman_active": true, "kinetic_energy": "Cl 39%, C 35%"}, {"frequency_cm-1": 124, "symmetry": "A′ (⊥ b)", "relative_intensity": 0, "raman_active": true, "kinetic_energy": "C 48%, H 23%, Cl 23%", "motion": "turns C₅H₁₂N groups"}, {"frequency_cm-1": 133, "symmetry": "A″ (∥ b)", "relative_intensity": 0, "raman_active": true, "kinetic_energy": "Cd 65%, Cl 30%"}, {"frequency_cm-1": 135, "symmetry": "A′ (⊥ b)", "relative_intensity": 0, "raman_active": true, "kinetic_energy": "Cl 56%, C 20%"}, {"frequency_cm-1": 138, "symmetry": "A″ (∥ b)", "relative_intensity": 0, "raman_active": true, "kinetic_energy": "C 46%, Cl 30%, H 20%"}, {"frequency_cm-1": 142, "symmetry": "A′ (⊥ b)", "relative_intensity": 3, "raman_active": true, "kinetic_energy": "Cl 63%"}, {"frequency_cm-1": 146, "symmetry": "A″ (∥ b)", "relative_intensity": 3, "raman_active": true, "kinetic_energy": "Cl 60%"}, {"frequency_cm-1": 157, "symmetry": "A′ (⊥ b)", "relative_intensity": 22, "raman_active": true, "kinetic_energy": "Cl 58%, Cd 30%", "motion": "stretches Cd–Cl"}, {"frequency_cm-1": 158, "symmetry": "A″ (∥ b)", "relative_intensity": 0, "raman_active": true, "kinetic_energy": "Cl 49%, N 29%, H 15%"}, {"frequency_cm-1": 169, "symmetry": "A′ (⊥ b)", "relative_intensity": 3, "raman_active": true, "kinetic_energy": "Cl 73%", "motion": "stretches Cd–Cl"}, {"frequency_cm-1": 174, "symmetry": "A′ (⊥ b)", "relative_intensity": 12, "raman_active": true, "kinetic_energy": "Cl 51%, N 25%", "motion": "stretches Cd–Cl"}, {"frequency_cm-1": 177, "symmetry": "A″ (∥ b)", "relative_intensity": 0, "raman_active": true, "kinetic_energy": "Cl 84%", "motion": "stretches Cd–Cl"}, {"frequency_cm-1": 178, "symmetry": "A′ (⊥ b)", "relative_intensity": 5, "raman_active": true, "kinetic_energy": "Cl 84%", "motion": "stretches Cd–Cl"}, {"frequency_cm-1": 188, "symmetry": "A″ (∥ b)", "relative_intensity": 0, "raman_active": true, "kinetic_energy": "Cl 79%", "motion": "stretches Cd–Cl"}, {"frequency_cm-1": 206, "symmetry": "A″ (∥ b)", "relative_intensity": 1, "raman_active": true, "kinetic_energy": "Cl 94%", "motion": "stretches Cd–Cl"}, {"frequency_cm-1": 211, "symmetry": "A′ (⊥ b)", "relative_intensity": 3, "raman_active": true, "kinetic_energy": "Cl 71%, Cd 20%", "motion": "stretches Cd–Cl"}, {"frequency_cm-1": 219, "symmetry": "A″ (∥ b)", "relative_intensity": 8, "raman_active": true, "kinetic_energy": "Cl 73%, Cd 18%", "motion": "stretches Cd–Cl"}, {"frequency_cm-1": 246, "symmetry": "A″ (∥ b)", "relative_intensity": 0, "raman_active": true, "kinetic_energy": "Cl 60%, Cd 20%", "motion": "stretches Cd–Cl"}, {"frequency_cm-1": 248, "symmetry": "A′ (⊥ b)", "relative_intensity": 0, "raman_active": true, "kinetic_energy": "Cl 91%", "motion": "stretches Cd–Cl"}, {"frequency_cm-1": 258, "symmetry": "A′ (⊥ b)", "relative_intensity": 0, "raman_active": true, "kinetic_energy": "H 50%, C 34%", "motion": "bends C₅H₁₂N groups"}, {"frequency_cm-1": 259, "symmetry": "A″ (∥ b)", "relative_intensity": 0, "raman_active": true, "kinetic_energy": "H 43%, C 30%, Cl 17%", "motion": "bends C₅H₁₂N groups"}, {"frequency_cm-1": 317, "symmetry": "A″ (∥ b)", "relative_intensity": 0, "raman_active": true, "kinetic_energy": "H 95%", "motion": "bends C₅H₁₂N groups"}, {"frequency_cm-1": 322, "symmetry": "A′ (⊥ b)", "relative_intensity": 0, "raman_active": true, "kinetic_energy": "H 95%", "motion": "bends C₅H₁₂N groups"}, {"frequency_cm-1": 401, "symmetry": "A′ (⊥ b)", "relative_intensity": 3, "raman_active": true, "kinetic_energy": "H 45%, C 33%, N 22%", "motion": "bends C₅H₁₂N groups"}, {"frequency_cm-1": 405, "symmetry": "A″ (∥ b)", "relative_intensity": 0, "raman_active": true, "kinetic_energy": "H 44%, C 36%, N 21%", "motion": "bends C₅H₁₂N groups"}, {"frequency_cm-1": 423, "symmetry": "A″ (∥ b)", "relative_intensity": 2, "raman_active": true, "kinetic_energy": "H 43%, C 29%, N 27%", "motion": "bends C₅H₁₂N groups"}, {"frequency_cm-1": 426, "symmetry": "A′ (⊥ b)", "relative_intensity": 1, "raman_active": true, "kinetic_energy": "H 42%, C 30%, N 28%", "motion": "bends C₅H₁₂N groups"}, {"frequency_cm-1": 556, "symmetry": "A″ (∥ b)", "relative_intensity": 0, "raman_active": true, "kinetic_energy": "H 53%, C 44%", "motion": "bends C₅H₁₂N groups"}, {"frequency_cm-1": 558, "symmetry": "A′ (⊥ b)", "relative_intensity": 0, "raman_active": true, "kinetic_energy": "H 53%, C 44%", "motion": "bends C₅H₁₂N groups"}, {"frequency_cm-1": 646, "symmetry": "A′ (⊥ b)", "relative_intensity": 0, "raman_active": true, "kinetic_energy": "C 58%, H 41%", "motion": "bends C₅H₁₂N groups"}, {"frequency_cm-1": 651, "symmetry": "A″ (∥ b)", "relative_intensity": 0, "raman_active": true, "kinetic_energy": "C 60%, H 40%", "motion": "bends C₅H₁₂N groups"}, {"frequency_cm-1": 784, "symmetry": "A″ (∥ b)", "relative_intensity": 0, "raman_active": true, "kinetic_energy": "H 45%, C 39%, N 17%", "motion": "bends C₅H₁₂N groups"}, {"frequency_cm-1": 786, "symmetry": "A′ (⊥ b)", "relative_intensity": 0, "raman_active": true, "kinetic_energy": "H 45%, C 39%, N 16%", "motion": "bends C₅H₁₂N groups"}, {"frequency_cm-1": 825, "symmetry": "A″ (∥ b)", "relative_intensity": 0, "raman_active": true, "kinetic_energy": "C 49%, H 45%", "motion": "bends C₅H₁₂N groups"}, {"frequency_cm-1": 825, "symmetry": "A′ (⊥ b)", "relative_intensity": 0, "raman_active": true, "kinetic_energy": "C 50%, H 43%", "motion": "bends C₅H₁₂N groups"}, {"frequency_cm-1": 867, "symmetry": "A″ (∥ b)", "relative_intensity": 0, "raman_active": true, "kinetic_energy": "C 57%, H 42%", "motion": "bends C₅H₁₂N groups"}, {"frequency_cm-1": 868, "symmetry": "A′ (⊥ b)", "relative_intensity": 0, "raman_active": true, "kinetic_energy": "C 57%, H 42%", "motion": "bends C₅H₁₂N groups"}, {"frequency_cm-1": 893, "symmetry": "A″ (∥ b)", "relative_intensity": 0, "raman_active": true, "kinetic_energy": "H 53%, C 46%", "motion": "bends C₅H₁₂N groups"}, {"frequency_cm-1": 893, "symmetry": "A′ (⊥ b)", "relative_intensity": 0, "raman_active": true, "kinetic_energy": "H 53%, C 46%", "motion": "bends C₅H₁₂N groups"}, {"frequency_cm-1": 915, "symmetry": "A′ (⊥ b)", "relative_intensity": 0, "raman_active": true, "kinetic_energy": "C 66%, H 34%", "motion": "stretches C–C"}, {"frequency_cm-1": 917, "symmetry": "A″ (∥ b)", "relative_intensity": 0, "raman_active": true, "kinetic_energy": "C 65%, H 34%", "motion": "stretches C–C"}, {"frequency_cm-1": 918, "symmetry": "A′ (⊥ b)", "relative_intensity": 0, "raman_active": true, "kinetic_energy": "H 53%, C 46%", "motion": "bends C₅H₁₂N groups"}, {"frequency_cm-1": 919, "symmetry": "A″ (∥ b)", "relative_intensity": 0, "raman_active": true, "kinetic_energy": "H 51%, C 48%", "motion": "bends C₅H₁₂N groups"}, {"frequency_cm-1": 985, "symmetry": "A″ (∥ b)", "relative_intensity": 2, "raman_active": true, "kinetic_energy": "C 44%, H 43%"}, {"frequency_cm-1": 985, "symmetry": "A′ (⊥ b)", "relative_intensity": 0, "raman_active": true, "kinetic_energy": "C 46%, H 41%"}, {"frequency_cm-1": 1008, "symmetry": "A′ (⊥ b)", "relative_intensity": 0, "raman_active": true, "kinetic_energy": "H 56%, C 39%", "motion": "bends C₅H₁₂N groups"}, {"frequency_cm-1": 1009, "symmetry": "A″ (∥ b)", "relative_intensity": 0, "raman_active": true, "kinetic_energy": "H 52%, C 42%", "motion": "bends C₅H₁₂N groups"}, {"frequency_cm-1": 1027, "symmetry": "A″ (∥ b)", "relative_intensity": 0, "raman_active": true, "kinetic_energy": "H 73%, C 25%", "motion": "bends C₅H₁₂N groups"}, {"frequency_cm-1": 1031, "symmetry": "A′ (⊥ b)", "relative_intensity": 0, "raman_active": true, "kinetic_energy": "H 74%, C 25%", "motion": "bends C₅H₁₂N groups"}, {"frequency_cm-1": 1035, "symmetry": "A′ (⊥ b)", "relative_intensity": 2, "raman_active": true, "kinetic_energy": "H 56%, C 41%", "motion": "bends C₅H₁₂N groups"}, {"frequency_cm-1": 1038, "symmetry": "A″ (∥ b)", "relative_intensity": 0, "raman_active": true, "kinetic_energy": "H 50%, C 46%", "motion": "bends C₅H₁₂N groups"}, {"frequency_cm-1": 1064, "symmetry": "A″ (∥ b)", "relative_intensity": 1, "raman_active": true, "kinetic_energy": "H 81%", "motion": "bends C₅H₁₂N groups"}, {"frequency_cm-1": 1071, "symmetry": "A′ (⊥ b)", "relative_intensity": 2, "raman_active": true, "kinetic_energy": "H 75%, C 20%", "motion": "bends C₅H₁₂N groups"}, {"frequency_cm-1": 1168, "symmetry": "A′ (⊥ b)", "relative_intensity": 2, "raman_active": true, "kinetic_energy": "H 63%, C 31%", "motion": "bends C₅H₁₂N groups"}, {"frequency_cm-1": 1170, "symmetry": "A″ (∥ b)", "relative_intensity": 0, "raman_active": true, "kinetic_energy": "H 64%, C 30%", "motion": "bends C₅H₁₂N groups"}, {"frequency_cm-1": 1185, "symmetry": "A″ (∥ b)", "relative_intensity": 0, "raman_active": true, "kinetic_energy": "H 62%, C 38%", "motion": "bends C₅H₁₂N groups"}, {"frequency_cm-1": 1189, "symmetry": "A′ (⊥ b)", "relative_intensity": 0, "raman_active": true, "kinetic_energy": "H 60%, C 39%", "motion": "bends C₅H₁₂N groups"}, {"frequency_cm-1": 1221, "symmetry": "A′ (⊥ b)", "relative_intensity": 1, "raman_active": true, "kinetic_energy": "H 60%, C 37%", "motion": "bends C₅H₁₂N groups"}, {"frequency_cm-1": 1223, "symmetry": "A″ (∥ b)", "relative_intensity": 0, "raman_active": true, "kinetic_energy": "H 63%, C 34%", "motion": "bends C₅H₁₂N groups"}, {"frequency_cm-1": 1232, "symmetry": "A″ (∥ b)", "relative_intensity": 0, "raman_active": true, "kinetic_energy": "H 62%, C 36%", "motion": "bends C₅H₁₂N groups"}, {"frequency_cm-1": 1238, "symmetry": "A′ (⊥ b)", "relative_intensity": 0, "raman_active": true, "kinetic_energy": "H 64%, C 35%", "motion": "bends C₅H₁₂N groups"}, {"frequency_cm-1": 1253, "symmetry": "A″ (∥ b)", "relative_intensity": 0, "raman_active": true, "kinetic_energy": "H 75%, C 23%", "motion": "bends C₅H₁₂N groups"}, {"frequency_cm-1": 1265, "symmetry": "A′ (⊥ b)", "relative_intensity": 0, "raman_active": true, "kinetic_energy": "H 78%, C 21%", "motion": "bends C₅H₁₂N groups"}, {"frequency_cm-1": 1305, "symmetry": "A″ (∥ b)", "relative_intensity": 0, "raman_active": true, "kinetic_energy": "H 74%, C 26%", "motion": "bends C₅H₁₂N groups"}, {"frequency_cm-1": 1307, "symmetry": "A′ (⊥ b)", "relative_intensity": 0, "raman_active": true, "kinetic_energy": "H 74%, C 26%", "motion": "bends C₅H₁₂N groups"}, {"frequency_cm-1": 1319, "symmetry": "A′ (⊥ b)", "relative_intensity": 0, "raman_active": true, "kinetic_energy": "H 79%, C 20%", "motion": "bends C₅H₁₂N groups"}, {"frequency_cm-1": 1327, "symmetry": "A″ (∥ b)", "relative_intensity": 0, "raman_active": true, "kinetic_energy": "H 81%, C 18%", "motion": "bends C₅H₁₂N groups"}, {"frequency_cm-1": 1335, "symmetry": "A′ (⊥ b)", "relative_intensity": 0, "raman_active": true, "kinetic_energy": "H 82%, C 18%", "motion": "bends C₅H₁₂N groups"}, {"frequency_cm-1": 1339, "symmetry": "A″ (∥ b)", "relative_intensity": 0, "raman_active": true, "kinetic_energy": "H 81%, C 19%", "motion": "bends C₅H₁₂N groups"}, {"frequency_cm-1": 1340, "symmetry": "A″ (∥ b)", "relative_intensity": 0, "raman_active": true, "kinetic_energy": "H 65%, C 34%", "motion": "bends C₅H₁₂N groups"}, {"frequency_cm-1": 1344, "symmetry": "A′ (⊥ b)", "relative_intensity": 0, "raman_active": true, "kinetic_energy": "H 65%, C 34%", "motion": "bends C₅H₁₂N groups"}, {"frequency_cm-1": 1350, "symmetry": "A′ (⊥ b)", "relative_intensity": 0, "raman_active": true, "kinetic_energy": "H 66%, C 34%", "motion": "bends C₅H₁₂N groups"}, {"frequency_cm-1": 1355, "symmetry": "A″ (∥ b)", "relative_intensity": 0, "raman_active": true, "kinetic_energy": "H 64%, C 35%", "motion": "bends C₅H₁₂N groups"}, {"frequency_cm-1": 1408, "symmetry": "A′ (⊥ b)", "relative_intensity": 0, "raman_active": true, "kinetic_energy": "H 79%, C 16%", "motion": "bends C₅H₁₂N groups"}, {"frequency_cm-1": 1410, "symmetry": "A″ (∥ b)", "relative_intensity": 1, "raman_active": true, "kinetic_energy": "H 79%, C 16%", "motion": "bends C₅H₁₂N groups"}, {"frequency_cm-1": 1463, "symmetry": "A′ (⊥ b)", "relative_intensity": 1, "raman_active": true, "kinetic_energy": "H 92%", "motion": "bends C₅H₁₂N groups"}, {"frequency_cm-1": 1465, "symmetry": "A″ (∥ b)", "relative_intensity": 0, "raman_active": true, "kinetic_energy": "H 92%", "motion": "bends C₅H₁₂N groups"}, {"frequency_cm-1": 1474, "symmetry": "A″ (∥ b)", "relative_intensity": 0, "raman_active": true, "kinetic_energy": "H 93%", "motion": "bends C₅H₁₂N groups"}, {"frequency_cm-1": 1475, "symmetry": "A′ (⊥ b)", "relative_intensity": 2, "raman_active": true, "kinetic_energy": "H 92%", "motion": "bends C₅H₁₂N groups"}, {"frequency_cm-1": 1476, "symmetry": "A″ (∥ b)", "relative_intensity": 0, "raman_active": true, "kinetic_energy": "H 92%", "motion": "bends C₅H₁₂N groups"}, {"frequency_cm-1": 1482, "symmetry": "A′ (⊥ b)", "relative_intensity": 0, "raman_active": true, "kinetic_energy": "H 93%", "motion": "bends C₅H₁₂N groups"}, {"frequency_cm-1": 1491, "symmetry": "A′ (⊥ b)", "relative_intensity": 0, "raman_active": true, "kinetic_energy": "H 90%", "motion": "bends C₅H₁₂N groups"}, {"frequency_cm-1": 1495, "symmetry": "A″ (∥ b)", "relative_intensity": 5, "raman_active": true, "kinetic_energy": "H 89%", "motion": "bends C₅H₁₂N groups"}, {"frequency_cm-1": 1510, "symmetry": "A″ (∥ b)", "relative_intensity": 4, "raman_active": true, "kinetic_energy": "H 87%", "motion": "bends C₅H₁₂N groups"}, {"frequency_cm-1": 1512, "symmetry": "A′ (⊥ b)", "relative_intensity": 11, "raman_active": true, "kinetic_energy": "H 87%", "motion": "bends C₅H₁₂N groups"}, {"frequency_cm-1": 1616, "symmetry": "A′ (⊥ b)", "relative_intensity": 10, "raman_active": true, "kinetic_energy": "H 96%", "motion": "bends C₅H₁₂N groups"}, {"frequency_cm-1": 1617, "symmetry": "A″ (∥ b)", "relative_intensity": 0, "raman_active": true, "kinetic_energy": "H 96%", "motion": "bends C₅H₁₂N groups"}, {"frequency_cm-1": 1635, "symmetry": "A′ (⊥ b)", "relative_intensity": 17, "raman_active": true, "kinetic_energy": "H 97%", "motion": "bends C₅H₁₂N groups"}, {"frequency_cm-1": 1641, "symmetry": "A″ (∥ b)", "relative_intensity": 0, "raman_active": true, "kinetic_energy": "H 97%", "motion": "bends C₅H₁₂N groups"}, {"frequency_cm-1": 3012, "symmetry": "A′ (⊥ b)", "relative_intensity": 3, "raman_active": true, "kinetic_energy": "H 94%", "motion": "stretches C–H"}, {"frequency_cm-1": 3013, "symmetry": "A″ (∥ b)", "relative_intensity": 0, "raman_active": true, "kinetic_energy": "H 94%", "motion": "stretches C–H"}, {"frequency_cm-1": 3023, "symmetry": "A′ (⊥ b)", "relative_intensity": 2, "raman_active": true, "kinetic_energy": "H 94%", "motion": "stretches C–H"}, {"frequency_cm-1": 3023, "symmetry": "A″ (∥ b)", "relative_intensity": 0, "raman_active": true, "kinetic_energy": "H 94%", "motion": "stretches C–H"}, {"frequency_cm-1": 3030, "symmetry": "A′ (⊥ b)", "relative_intensity": 1, "raman_active": true, "kinetic_energy": "H 94%", "motion": "stretches C–H symmetrically"}, {"frequency_cm-1": 3030, "symmetry": "A″ (∥ b)", "relative_intensity": 2, "raman_active": true, "kinetic_energy": "H 94%", "motion": "stretches C–H symmetrically"}, {"frequency_cm-1": 3049, "symmetry": "A′ (⊥ b)", "relative_intensity": 0, "raman_active": true, "kinetic_energy": "H 94%", "motion": "stretches C–H symmetrically"}, {"frequency_cm-1": 3050, "symmetry": "A″ (∥ b)", "relative_intensity": 0, "raman_active": true, "kinetic_energy": "H 94%", "motion": "stretches C–H symmetrically"}, {"frequency_cm-1": 3074, "symmetry": "A′ (⊥ b)", "relative_intensity": 2, "raman_active": true, "kinetic_energy": "H 91%", "motion": "stretches C–H antisymmetrically"}, {"frequency_cm-1": 3075, "symmetry": "A″ (∥ b)", "relative_intensity": 0, "raman_active": true, "kinetic_energy": "H 91%", "motion": "stretches C–H antisymmetrically"}, {"frequency_cm-1": 3087, "symmetry": "A″ (∥ b)", "relative_intensity": 1, "raman_active": true, "kinetic_energy": "H 91%", "motion": "stretches C–H"}, {"frequency_cm-1": 3087, "symmetry": "A′ (⊥ b)", "relative_intensity": 1, "raman_active": true, "kinetic_energy": "H 91%", "motion": "stretches C–H"}, {"frequency_cm-1": 3094, "symmetry": "A″ (∥ b)", "relative_intensity": 0, "raman_active": true, "kinetic_energy": "H 91%", "motion": "stretches C–H antisymmetrically"}, {"frequency_cm-1": 3094, "symmetry": "A′ (⊥ b)", "relative_intensity": 4, "raman_active": true, "kinetic_energy": "H 91%", "motion": "stretches C–H antisymmetrically"}, {"frequency_cm-1": 3102, "symmetry": "A′ (⊥ b)", "relative_intensity": 0, "raman_active": true, "kinetic_energy": "H 91%", "motion": "stretches C–H antisymmetrically"}, {"frequency_cm-1": 3103, "symmetry": "A″ (∥ b)", "relative_intensity": 0, "raman_active": true, "kinetic_energy": "H 91%", "motion": "stretches C–H antisymmetrically"}, {"frequency_cm-1": 3113, "symmetry": "A′ (⊥ b)", "relative_intensity": 2, "raman_active": true, "kinetic_energy": "H 92%", "motion": "stretches C–H"}, {"frequency_cm-1": 3113, "symmetry": "A″ (∥ b)", "relative_intensity": 0, "raman_active": true, "kinetic_energy": "H 92%", "motion": "stretches C–H"}, {"frequency_cm-1": 3256, "symmetry": "A′ (⊥ b)", "relative_intensity": 2, "raman_active": true, "kinetic_energy": "H 97%", "motion": "stretches N–H symmetrically"}, {"frequency_cm-1": 3257, "symmetry": "A″ (∥ b)", "relative_intensity": 29, "raman_active": true, "kinetic_energy": "H 97%", "motion": "stretches N–H symmetrically"}, {"frequency_cm-1": 3308, "symmetry": "A′ (⊥ b)", "relative_intensity": 100, "raman_active": true, "kinetic_energy": "H 91%", "motion": "stretches N–H antisymmetrically"}, {"frequency_cm-1": 3309, "symmetry": "A″ (∥ b)", "relative_intensity": 10, "raman_active": true, "kinetic_energy": "H 91%", "motion": "stretches N–H antisymmetrically"}, {"frequency_cm-1": 3349, "symmetry": "A′ (⊥ b)", "relative_intensity": 52, "raman_active": true, "kinetic_energy": "H 92%", "motion": "stretches N–H antisymmetrically"}, {"frequency_cm-1": 3352, "symmetry": "A″ (∥ b)", "relative_intensity": 0, "raman_active": true, "kinetic_energy": "H 92%", "motion": "stretches N–H antisymmetrically"}]}, "ground_state": {"method": "r²SCAN+rVV10", "program": "dft", "energy_above_hull_meV_per_atom": 54, "magnetic_order": "none"}, "notes_on_the_results": {"notes": ["The Born charges, as means over directions and each element's atoms, are −0.65 for N, 0.12 for H, 2.20 for Cd, 0.11 for C and −1.17 for Cl. A line's dipole needn't follow from the mean Born charges, since their principal values run from −0.21 to 0.92 for H, from 1.80 to 2.78 for Cd, from −0.08 to 0.82 for C and from −1.54 to −0.75 for Cl.", "The lowest vibration at Γ, at 46 cm⁻¹, is too near zero to tell whether the crystal would distort.", "The remaining notes are on the crystal's structure and ground state.", "Its volume ends 7% smaller than in the measured structure from which it began. The calculation leaves out thermal and zero-point expansion.", "Learned potentials relaxed some other structures of this formula and put them higher, and DFT didn't calculate them, so one may still be lower."]}, "run_times": {"this_property": ["r²SCAN+rVV10 finite-difference Γ-point phonons with their ground state (44 atoms, 24 k-points): 17 min on 16 vCPUs (Intel Xeon).", "r²SCAN DFPT permittivity and Born charges with their ground state (44 atoms, 24 k-points, further k-points of its own for the field's response): 55 s on 16 vCPUs (Intel Xeon).", "Together these used 4.8 vCPU-hours."]}}